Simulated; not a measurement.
{"material": "amorphous Zr₇₉Hf₂₁ oxide", "nominal_atomic_percent": {"Hf": 7.0, "O": 66.67, "Zr": 26.33}, "how_its_cells_were_made": "The learned potential PET-MAD-S 1.6 cooled 6 melts of about 100 atoms (starting temperature 3700 to 4100 K) at 80 to 91 K/ps, with its pressure corrected to DFT's, to 45% of their starting temperature, and then to 300 K in a few ps. VASP, in r²SCAN+rVV10 without spin, then relaxed each glass's atoms and volume at 0 K. Springs kept the hot anions from pairing. So fast a quench leaves more disorder than a real glass has, and the composition may really crystallise or unmix.", "cell": "Number 6 of 6. One cell's values scatter about the glass's.", "atoms_in_the_cell": {"Hf": 7, "O": 66, "Zr": 26}, "structure": {"method": "A learned potential's quench, last relaxed in r²SCAN+rVV10 by our DFT code.", "cubic_cell_side_angstrom": 10.636, "positions_angstrom": {"Hf": [[3.48, 9.9, 9.95], [0.23, 5.63, 4.02], [7.77, 9.84, 5.22], [10.1, 9.29, 9.47], [0.2, 3.7, 7.08], [1.22, 4.79, 1.34], [7.94, 3.84, 6.12]], "O": [[4.3, 1.65, 4.69], [6.03, 2.93, 5.89], [3.68, 2.47, 7.27], [6.6, 8.28, 1.23], [0.11, 1.3, 2.16], [9.14, 8.29, 5.62], [7.24, 5.76, 5.59], [5.28, 6.23, 10.61], [2.91, 7.56, 7.62], [6.03, 1.32, 8.58], [7.22, 0.46, 6.65], [9.61, 10.63, 4.5], [8.56, 2.61, 2.31], [2.25, 1.25, 3.5], [5.4, 10.35, 0.1], [7.05, 8.49, 3.77], [9.14, 2.58, 7.32], [1.8, 6.16, 2.7], [4.37, 9.42, 2.9], [8.1, 2.36, 4.7], [1.43, 4.65, 5.63], [7.71, 6.34, 2.61], [0.59, 4.57, 8.91], [1.75, 9.09, 3.39], [8.21, 10.15, 1.8], [4.4, 7.23, 5.39], [3.71, 10.43, 7.92], [9.86, 0.7, 9.84], [4.76, 9.97, 5.68], [10.11, 10.4, 7.51], [10.56, 9.14, 0.91], [6.76, 8.4, 6.64], [6.23, 3.89, 0.71], [1.84, 9.96, 5.78], [8.0, 9.71, 9.12], [5.62, 1.52, 1.93], [2.96, 5.03, 0.12], [8.43, 4.87, 10.47], [6.69, 0.34, 3.92], [1.03, 7.08, 5.35], [0.61, 6.46, 0.26], [6.87, 4.03, 7.87], [4.68, 6.41, 2.76], [9.96, 5.08, 2.15], [4.76, 3.66, 9.35], [2.9, 4.96, 7.92], [10.21, 7.62, 3.23], [0.85, 2.15, 5.57], [8.8, 7.71, 10.62], [3.41, 1.57, 10.31], [7.5, 6.73, 8.81], [3.91, 4.59, 5.32], [1.25, 2.26, 8.16], [3.32, 3.46, 2.38], [2.4, 10.25, 1.06], [0.97, 3.66, 3.29], [9.67, 4.22, 4.97], [9.99, 7.63, 8.26], [5.14, 6.05, 7.95], [6.26, 4.29, 3.19], [9.31, 5.23, 7.32], [4.88, 8.41, 9.09], [2.91, 7.99, 0.03], [1.46, 9.83, 9.14], [7.66, 1.84, 10.34], [1.29, 3.0, 0.35]], "Zr": [[1.53, 8.2, 1.57], [8.19, 1.05, 8.42], [3.28, 10.3, 4.24], [2.72, 6.22, 6.11], [6.04, 10.05, 2.16], [8.02, 4.48, 1.84], [10.03, 2.12, 4.02], [3.62, 6.52, 9.35], [2.59, 3.1, 4.52], [9.11, 1.07, 1.0], [2.57, 3.33, 9.29], [8.68, 8.12, 1.95], [9.85, 5.99, 9.47], [6.16, 2.29, 3.83], [5.58, 1.93, 10.49], [0.29, 8.97, 4.81], [8.31, 7.04, 6.94], [4.73, 8.45, 6.99], [5.09, 1.06, 6.79], [6.16, 6.66, 4.02], [2.09, 1.53, 1.53], [6.54, 5.02, 9.54], [4.85, 4.15, 7.14], [4.61, 4.89, 1.63], [6.76, 8.37, 9.94], [1.35, 0.34, 7.48]]}}, "density": {"method": "The volume that VASP's r²SCAN+rVV10 gave after the learned potential's quench.", "known_error": "It was 4% from the measured density (root mean square) in 45 oxide glasses and dense films.", "g_per_cm3": 6.46}, "thermal_conductivity": {"method": "Calculated by the harmonic theory of Allen and Feldman, in r²SCAN+rVV10 without spin, by our plane-wave PAW DFT code. That relaxed the cell's atoms again at its volume, to 0.003 eV/Å, and found its force constants by perturbation theory, at 500 eV and Γ. They were interpolated to 4×4×4 wavevectors, with the long-ranged forces of the Born charges. A mode's diffusivity sums its couplings to the others by the heat flux, and we gave that sum's delta function a Gaussian's standard deviation of 1.1 meV, which is four spacings of the lower half of the modes. The modes have Bose–Einstein statistics, and the structure is frozen at every temperature. Anharmonicity, the long free paths of sound waves, any electrons' heat and a film's interfaces are left out.", "known_error": "It usually reads low, and it failed its check on films. For about 55 bulk oxide glasses at room temperature, it gave a median 0.8 of the measured value, and 0.65 to 1.1 for eight in ten. About a quarter of those were measured as diffusivities, which we multiplied by our own heat capacities. For 19 oxide and nitride films the median was 0.8 too, but that range was 0.5 to 1.6, and it predicted the changes between one laboratory's films no better than assuming none. In–Zn and In–Ga–Zn oxides read 0.45 to 0.75, and no oxide of Hf or Zr could be checked. Other temperatures are nearly unchecked, and the cold values can be much lower still, as Si₃N₄'s was at 100 K.", "at_300_k_w_per_m_k": 1.0, "along_x_y_and_z_at_300_k_w_per_m_k": [0.983, 1.01, 1.02], "by_temperature_w_per_m_k": {"100 K": 0.475, "150 K": 0.681, "200 K": 0.829, "250 K": 0.932, "300 K": 1.0, "400 K": 1.09, "500 K": 1.14, "600 K": 1.17}}, "dielectric_response": {"method": "Perturbation theory in r²SCAN+rVV10 by our DFT code, on a shifted 2×2×2 mesh, with the ions' part from the harmonic modes at Γ. One soft mode can dominate that part in a cell.", "known_error": "These weren't themselves checked against measurements. In 356 oxide cells both constants were a median 2% above those of a method in VASP, whose static constant erred by about 25% against measured oxides. That one was 1.6 to 1.8 times too high for five of nine films with much La or Zr, and only 0.4 to 0.6 of the four highest measured constants, those of Nb₂O₅, SrTa₂O₆, LaLuO₃ and a bismuth borate.", "electronic_dielectric_constant": 4.74, "static_dielectric_constant": 24.4, "mean_born_charges_e": {"Hf": 5.09, "O": -2.57, "Zr": 5.15}}, "run_times": ["r²SCAN+rVV10 relaxation, perturbation theory with a field and Allen–Feldman sums in our DFT code (99 atoms): 578 s on 16 vCPUs (AMD EPYC)."]}